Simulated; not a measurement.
{"formula": "Sc8MgC4", "space_group": "C2/m", "property": "Bader charges", "method": {"name": "r²SCAN, with Bader's analysis of the density", "program": "our DFT code", "known_error": "In our tests on over 100 crystals, our DFT code's and VASP's mean charges of an element differed by 0.01 e in the median, and by about 0.3 e at most, in perchlorates, where our DFT code's match a calculation with all the electrons."}, "notes": ["Sites are numbered by element in the order of the structure's list, and are given only where an element's atoms differ by 0.05 e or more.", "A Bader charge is not an oxidation state: in a salt it's usually smaller, and in an alloy it also counts how the atoms share the space.", "Our own script averages the atoms' charges, and gives any maximum of the density on a bond between two like atoms of a non-metal or metalloid to those atoms.", "Electrons between the atoms, as in an electride, count as an atom's unless the density has a maximum there."], "caution": "The crystal's structure or ground state is in some doubt; see the notes after the results.", "values": {"mean_charges_e": {"Sc": 1.41, "Mg": -1.49, "C": -2.45}, "charges_of_unlike_sites_e": {"Sc1": 1.32, "Sc2": 1.48, "Sc3": 1.48, "Sc4": 1.36}, "mean_basin_volumes_Å3": {"Sc": 13.6, "Mg": 40.6, "C": 20.2}}, "structure": {"cell": {"a": 16.43, "b": 3.357, "c": 11.294, "beta": 132.27}, "sites": [["Sc", "4i", 0.0417, 0, 0.7269], ["Sc", "4i", 0.2953, 0, 0.9369], ["Sc", "4i", 0.3368, 0, 0.6544], ["Sc", "4i", 0.3605, 0, 0.4026], ["Mg", "2a", 0, 0, 0], ["C", "4i", 0.1483, 0, 0.4667], ["C", "4i", 0.3341, 0, 0.1744]], "relaxed_in": "r²SCAN", "starting_structure": "a calculated one from the Alexandria database"}, "ground_state": {"method": "r²SCAN", "program": "our DFT code", "energy_above_hull_meV_per_atom": 35, "magnetic_order": "ferromagnetic", "kind_of_order_is_decided_in_this_method": false}, "notes_on_the_results": {"notes": ["The remaining notes are on the crystal's structure and ground state.", "The magnetic order is undecided, since the lowest states are too close to rank with confidence. DFT often gives a metal weak moments that the real one lacks, so this one's may not be real."]}, "run_times": {"this_property": ["Our DFT code, r²SCAN single point with Bader charges (13 atoms, 375 k-points, spin-polarised): 63 s on 16 vCPUs (AMD EPYC)."]}}